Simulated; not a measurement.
{"formula": "Fe2TiSn", "space_group": "Fm-3m", "property": "plasma frequency and Fermi velocity", "method": {"name": "r²SCAN", "program": "The DFT code and BoltzTraP2 26.3.1", "known_error": "In our tests on 28 metals, its plasma frequencies missed the measured ones by 13% in the median and were mostly too high, most of all in the magnets Fe and FeSn, at 1.7 and 2.6 times the measured."}, "notes": ["BoltzTraP2 interpolated the bands from 1056 irreducible k-points. The sums over the Fermi surface are at 300 K, without spin–orbit coupling, averaged over magnetic domains. The plasma frequency is Drude's, unscreened. All electrons are taken to have one mean free path λ, which isn't calculated. Correlations that make electrons heavier are left out.", "These are the figures of the magnetic order that is given, and can change much with that order.", "The remaining notes are on the crystal's structure and ground state.", "r²SCAN puts the magnetic metals Cr, Fe and Co too low in energy beside many of their compounds, so one that has been made can seem unstable, most of all where that element is among its competing phases.", "r²SCAN can give a metal moments that are too large, or that the real one lacks, and can choose the wrong order."], "caution": "The crystal's structure or ground state is in some doubt; see the notes after the results.", "structure": {"cell": {"a": 6.133}, "sites": [["Fe", "8c", 0.25, 0.25, 0.25], ["Ti", "4a", 0, 0, 0], ["Sn", "4b", 0.5, 0.5, 0.5]], "relaxed_in": "r²SCAN", "starting_structure": "a measured one from the Crystallography Open Database"}, "values": {"plasma_frequency_eV": 2.69, "rms_fermi_velocity_1e5_m_per_s": 2.73, "resistivity_times_mean_free_path_1e-16_ohm_m2": 20.4}, "ground_state": {"method": "r²SCAN", "program": "dft", "energy_above_hull_meV_per_atom": 69, "magnetic_order": "antiferromagnetic"}, "notes_on_the_results": {"notes": ["The remaining notes are on the crystal's structure and ground state.", "In its magnetic order, a distortion strains the crystal by up to 1.1%, which is averaged out in the structure that is given."]}, "run_times": {"this_property": ["r²SCAN single point with band energies, 8 runs (8 atoms, 768 k-points, spin-polarised): from 12 s (bands at 75 k-points) to 21 s (bands at 320 k-points) on 16 vCPUs (AMD EPYC), summing to 2.2 min.", "BoltzTraP2, band interpolation and Boltzmann transport, 4 runs (8 atoms): from 5 s (10 bands, 75 irreducible k-points) to 12 s (12 bands, 1,056 irreducible k-points) on 4 vCPUs (AMD EPYC), summing to 27 s.", "Together these used 37 vCPU-minutes."]}}